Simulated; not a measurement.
{"formula": "Y2HfPt9", "space_group": "P4/mmm", "property": "orbital make-up of the electronic states", "method": {"name": "r²SCAN, with Löwdin's projections of the states", "program": "our DFT code", "known_error": "In our tests on 61 crystals, our DFT code and VASP agreed within 0.05 eV on a centre and 1 point on a share nine times in ten, but another choice of orbitals often changes a share by 10 to 60% of itself, and typically moves a centre by 0.1 eV, or by 0.3 for an early metal's d and 0.7 for a metal's p."}, "notes": ["Our DFT code projects the states on free atoms' orbitals, made orthogonal by Löwdin's method, and our own script averages over energy, so counts and shares are approximate.", "A shell's centre is the mean energy of the middle 80% of its filled states, over all its element's atoms, and its marks are the means around their 10% and 90% points. Its count includes its share of the bonds, so a formally empty shell has one too.", "Energies are from the Fermi level, and states are counted down to −12 eV, or −17 for Y 4d and Hf 5d. A shell may have gaps between its marks, so its centre is a mean and needn't be a level. Weight in a distant band can pull a mark far out, and the centre too.", "Densities of states are of both spins, and are converged to about 5%, except beside narrow peaks and in dips. Those at the Fermi level are averaged over about 0.1 eV, so beside a steep edge they take in its tail.", "The rest of the states lies in shells that aren't named, such as most elements' outer s, or in no orbital, as between the atoms. Most metals' empty p shells aren't projected on, so their neighbours' counts and shares take in part of that weight.", "The d shell of Y is wide enough to take in part of the neighbours' states, so its weight in the filled states and at the Fermi level can be too high.", "These states are calculated without spin–orbit coupling, which would split Hf 5d and Pt 5d."], "values": {"filled_shells": {"Y 4d": {"electrons_per_atom": 2.2, "centre_eV": -3.37, "lower_mark_eV": -5.7, "upper_mark_eV": -0.7}, "Hf 5d": {"electrons_per_atom": 2.9, "centre_eV": -3.78, "lower_mark_eV": -6.1, "upper_mark_eV": -0.9}, "Pt 5d": {"electrons_per_atom": 9.0, "centre_eV": -3.2, "lower_mark_eV": -5.3, "upper_mark_eV": -1.1}}, "states_at_the_fermi_level_per_eV_per_atom": 0.52, "mean_states_per_eV_per_atom_in_ranges_from_the_fermi_level": {"−1.5 to 0 eV": 0.81, "−0.3 to 0 eV": 0.77, "0 to 0.3 eV": 0.36, "0 to 1.5 eV": 0.12}, "shares_at_the_fermi_level_percent": {"Pt 5d": 81, "Y 4d": 5, "Hf 5d": 3, "the rest": 12}, "states_at_the_fermi_level_per_eV_per_atom_of_its_element": {"Y 4d": 0.14, "Hf 5d": 0.17, "Pt 5d": 0.56}}, "structure": {"cell": {"a": 4.067, "c": 12.198}, "sites": [["Y", "2g", 0, 0, 0.332], ["Hf", "1a", 0, 0, 0], ["Pt", "1c", 0.5, 0.5, 0], ["Pt", "2e", 0, 0.5, 0.5], ["Pt", "2h", 0.5, 0.5, 0.3289], ["Pt", "4i", 0, 0.5, 0.1584]], "relaxed_in": "r²SCAN", "starting_structure": "a calculated one from the Alexandria database"}, "ground_state": {"method": "r²SCAN", "program": "our DFT code", "energy_above_hull_meV_per_atom": 1, "magnetic_order": "none"}, "notes_on_the_results": {"notes": ["Within 1.5 eV of the Fermi level the density of states, per eV and atom and averaged over about 0.1 eV, is highest (0.97) at the lower end of that range. Within 1.5 eV of the Fermi level it is lowest (0.024) at +0.95 eV."]}, "run_times": {"this_property": ["Our DFT code, r²SCAN single point with density of states (12 atoms, 243 k-points, 1,536-point k-mesh for the density of states): 28 s on 16 vCPUs (AMD EPYC)."]}}